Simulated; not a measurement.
{"formula": "Na3Sc2TiTe6", "space_group": "C2/m", "property": "orbital make-up of the electronic states", "method": {"name": "r²SCAN+rVV10, with Löwdin's projections of the states", "program": "our DFT code", "known_error": "In our tests on 61 crystals, our DFT code and VASP agreed within 0.05 eV on a centre and 1 point on a share nine times in ten, but another choice of orbitals often changes a share by 10 to 60% of itself, and typically moves a centre by 0.1 eV, or by 0.3 for an early metal's d and 0.7 for a metal's p."}, "notes": ["Our DFT code projects the states on free atoms' orbitals, made orthogonal by Löwdin's method, and our own script averages over energy, so counts and shares are approximate.", "A shell's centre is the mean energy of the middle 80% of its filled states, over all its element's atoms, and its marks are the means around their 10% and 90% points. Its count includes its share of the bonds, so a formally empty shell has one too.", "Energies are from the valence-band top, and states are counted down to −17 eV. A shell may have gaps between its marks, so its centre is a mean and needn't be a level. Weight in a distant band can pull a mark far out, and the centre too.", "The shares of the highest filled and the lowest empty state are means over any states that are degenerate with them. Those within 0.3 eV can differ, since a flatter band nearby can outweigh that state.", "The rest of the states lies in shells that aren't named, such as most elements' outer s, or in no orbital, as between the atoms. Most metals' empty p shells aren't projected on, so their neighbours' counts and shares take in part of that weight.", "The d shell of Sc is wide enough to take in part of the neighbours' states, so its weight in the filled states can be too high.", "These states are calculated without spin–orbit coupling, which would split Te 5p.", "The remaining notes are on the crystal's structure and ground state.", "Without a U, the gap in r²SCAN+rVV10 of a compound with moments on an open d shell can be several times too narrow.", "With spin–orbit coupling a gap in r²SCAN+rVV10 is usually too narrow, so it needn't be nearer the real one than the gap without.", "r²SCAN+rVV10 can choose the wrong magnetic order, or give one to a crystal that really has none."], "caution": "The crystal's structure or ground state is in some doubt; see the notes after the results.", "values": {"filled_shells": {"Sc 3d": {"electrons_per_atom": 1.7, "centre_eV": null, "lower_mark_eV": null, "upper_mark_eV": -1.4}, "Ti 3d": {"electrons_per_atom": 2.7, "centre_eV": -1.77, "lower_mark_eV": -4.6, "upper_mark_eV": -0.1}, "Te 5s": {"electrons_per_atom": 1.8, "centre_eV": -10.96, "lower_mark_eV": -11.5, "upper_mark_eV": -10.1}, "Te 5p": {"electrons_per_atom": 4.9, "centre_eV": -2.55, "lower_mark_eV": -4.0, "upper_mark_eV": -1.3}}, "shares_within_0.3_eV_of_the_valence_band_top_percent": {"Ti 3d": 73, "Te 5p": 19, "Sc 3d": 5, "the rest": 3}, "shares_within_0.3_eV_of_the_conduction_band_bottom_percent": {"Ti 3d": 72, "Sc 3d": 13, "Te 5p": 9, "the rest": 5}, "shares_of_the_highest_filled_state_percent": {"Ti 3d": 75, "Te 5p": 20, "Sc 3d": 3, "the rest": 2}, "shares_of_the_lowest_empty_state_percent": {"Ti 3d": 54, "Sc 3d": 29, "Te 5p": 8, "the rest": 9}}, "structure": {"cell": {"a": 7.222, "b": 12.52, "c": 7.792, "beta": 107.95}, "sites": [["Na", "2a", 0, 0, 0], ["Na", "4g", 0, 0.3313, 0], ["Sc", "4h", 0, 0.1671, 0.5], ["Ti", "2d", 0, 0.5, 0.5], ["Te", "4i", 0.2471, 0, 0.7197], ["Te", "8j", 0.2373, 0.3367, 0.7208]], "relaxed_in": "r²SCAN+rVV10", "starting_structure": "a calculated one from the Alexandria database"}, "ground_state": {"method": "r²SCAN+rVV10", "program": "our DFT code", "energy_above_hull_meV_per_atom": 9, "magnetic_order": "antiferromagnetic", "kind_of_order_is_decided_in_this_method": false}, "notes_on_the_results": {"notes": ["Part of Sc 3d lies far down, among the s bands, which pull its lower mark down to −7.1 eV, and can pull its centre too, which comes out at −2.52 eV, so neither is given as a value.", "The remaining notes are on the crystal's structure and ground state.", "The magnetic order is undecided, since the lowest states are too close to rank with confidence. The spins lie 7.2 Å or more apart and hardly couple, so they would be paramagnetic at all but the lowest temperatures.", "The gap depends on the order: in r²SCAN+rVV10 and on the same k-points, another state, with a net moment of 1.0 μB per formula unit, has a gap that is 0.11 eV narrower.", "In its magnetic order, a distortion shifts atoms by up to 0.02 Å, which is averaged out in the structure that is given.", "The ground state's band edges weren't searched for again with spin–orbit coupling, so its gap with that may be too wide."]}, "run_times": {"this_property": ["Our DFT code, r²SCAN+rVV10 single point with density of states (24 atoms, 60 k-points, 280-point k-mesh for the density of states, spin-polarised): 20 min on 16 vCPUs (AMD EPYC)."]}}